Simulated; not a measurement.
{"formula": "C8H12Cl2O4", "space_group": "P2_1/c", "property": "orbital make-up of the electronic states", "method": {"name": "r²SCAN+rVV10, with Löwdin's projections of the states", "program": "our DFT code", "known_error": "In our tests on 61 crystals, our DFT code and VASP agreed within 0.05 eV on a centre and 1 point on a share nine times in ten, but another choice of orbitals often changes a share by 10 to 60% of itself, and typically moves a centre by 0.1 eV, or by 0.3 for an early metal's d and 0.7 for a metal's p."}, "notes": ["Our DFT code projects the states on free atoms' orbitals, made orthogonal by Löwdin's method, and our own script averages over energy, so counts and shares are approximate.", "A shell's centre is the mean energy of the middle 80% of its filled states, over all its element's atoms, and its marks are the means around their 10% and 90% points. Its count includes its share of the bonds, so a formally empty shell has one too.", "What a shell has below the lowest energy that is counted, as in the 2s bands of N, O and F, is left out, so its count can be short.", "Energies are from the valence-band top, and states are counted down to −12 eV. A shell may have gaps between its marks, so its centre is a mean and needn't be a level. Weight in a distant band can pull a mark far out, and the centre too.", "The shares of the highest filled and the lowest empty state are means over any states that are degenerate with them. Those within 0.3 eV can differ, since a flatter band nearby can outweigh that state.", "The rest of the states lies in shells that aren't named, such as most elements' outer s, or in no orbital, as between the atoms.", "The remaining notes are on the crystal's structure and ground state.", "In a crystal of molecules, the gap in r²SCAN+rVV10 was typically 35 to 45% narrower than by G₀W₀ in our tests."], "values": {"filled_shells": {"C 2p": {"electrons_per_atom": 2.7, "centre_eV": -4.32, "lower_mark_eV": -7.8, "upper_mark_eV": -1.3}, "H 1s": {"electrons_per_atom": 0.7, "centre_eV": -4.34, "lower_mark_eV": -9.2, "upper_mark_eV": -1.0}, "O 2p": {"electrons_per_atom": 4.5, "centre_eV": -2.92, "lower_mark_eV": -7.1, "upper_mark_eV": -0.1}, "Cl 3p": {"electrons_per_atom": 5.1, "centre_eV": -1.64, "lower_mark_eV": -4.7, "upper_mark_eV": -0.5}}, "shares_within_0.3_eV_of_the_valence_band_top_percent": {"O 2p": 78, "C 2p": 11, "Cl 3p": 6, "H 1s": 2, "the rest": 2}, "shares_within_0.3_eV_of_the_conduction_band_bottom_percent": {"C 2p": 48, "O 2p": 30, "H 1s": 10, "Cl 3p": 4, "the rest": 8}, "shares_of_the_highest_filled_state_percent": {"O 2p": 70, "Cl 3p": 14, "C 2p": 12, "H 1s": 2, "the rest": 2}, "shares_of_the_lowest_empty_state_percent": {"C 2p": 48, "O 2p": 29, "H 1s": 12, "Cl 3p": 4, "the rest": 7}}, "structure": {"cell": {"a": 7.834, "b": 9.579, "c": 6.912, "beta": 100.99}, "sites": [["C", "4e", 0.0165, 0.0751, 0.4723], ["C", "4e", 0.143, 0.1495, 0.6302], ["C", "4e", 0.3947, 0.5596, 0.7493], ["C", "4e", 0.4395, 0.1301, 0.7779], ["H", "4e", 0.0659, 0.0771, 0.3343], ["H", "4e", 0.105, 0.6343, 0.0539], ["H", "4e", 0.1023, 0.1455, 0.7727], ["H", "4e", 0.163, 0.2582, 0.5922], ["H", "4e", 0.3571, 0.6047, 0.8799], ["H", "4e", 0.413, 0.0524, 0.271], ["O", "4e", 0.3084, 0.0779, 0.648], ["O", "4e", 0.4269, 0.2225, 0.8936], ["Cl", "4e", 0.222, 0.5876, 0.5451]], "relaxed_in": "r²SCAN+rVV10", "starting_structure": "a measured one from the Crystallography Open Database"}, "ground_state": {"method": "r²SCAN+rVV10", "program": "our DFT code", "energy_above_hull_meV_per_atom": 205, "magnetic_order": "none"}, "notes_on_the_results": {"notes": ["The remaining notes are on the crystal's structure and ground state.", "Its volume ends 9% smaller than in the measured structure from which it began. The calculation leaves out thermal and zero-point expansion."]}, "run_times": {"this_property": ["Our DFT code, r²SCAN+rVV10 single point with density of states (52 atoms, 48 k-points, 384-point k-mesh for the density of states): 1.7 min on 16 vCPUs (Intel Xeon)."]}}